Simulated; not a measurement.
{"formula": "MnSn2SbO8", "space_group": "Cmmm", "property": "magnetic ground state among collinear orders", "method": {"name": "r²SCAN+U (U = 1.7 eV on Mn)", "program": "dft", "known_error": "On oxides and halides with a U in our tests, it told rightly whether a magnet has a net moment or is an antiferromagnet in 158 of 184, missed measured ordered moments by 0.3 μB on average, and gave an order to 10 of 11 that really have none. Its competing phases and elements may have used one too. Put on one zero, their energies agreed within 0.13 meV per atom in nine of ten, but about one magnetic run in fifty ended in another state."}, "notes": ["The moments are spins alone, and a site's is that within a sphere whose radius is about 0.4 of its atom's shortest bond.", "The values with spin–orbit coupling rest on a further run, with no atom moved and the spins started along c. All the others leave it out.", "In our tests on oxides, the gap in r²SCAN with a U missed measured ones by 0.5 eV on average, and was about as often too wide as too narrow."], "caution": "Some of these results are doubtful; see the notes after them.", "values": {"magnetic_order": "antiferromagnetic", "kind_of_order_is_decided_in_this_method": true, "net_moment_μB_per_formula_unit": 0.0, "site_moments_μB": {"Mn": [3.37, -3.37]}, "with_spin_orbit": {"sizes_of_spin_moments_μB": {"Mn": 3.37}}, "without_it_on_the_same_k_points": {"sizes_of_spin_moments_μB": {"Mn": 3.37}}, "list_of_orders": [{"order": "the ground state's order (spins opposed in half of the Mn–Mn pairs at 4.65 Å and all at 6.39 Å)", "energy_meV_per_magnetic_atom": -6.9}, {"order": "spins opposed in all of the Mn–Mn pairs at 4.65 Å and all at 6.39 Å", "energy_meV_per_magnetic_atom": -4.3}, {"order": "spins opposed in half of the Mn–Mn pairs at 4.65 Å and none at 6.39 Å", "energy_meV_per_magnetic_atom": -3.6}, {"order": "spins opposed in none of the Mn–Mn pairs at 4.65 Å and all at 6.39 Å", "energy_meV_per_magnetic_atom": -3.3}, {"order": "parallel spins", "energy_meV_per_magnetic_atom": 0}]}, "structure": {"cell": {"a": 6.518, "b": 6.628, "c": 6.387}, "sites": [["Mn", "2a", 0, 0, 0], ["Sn", "4l", 0, 0.5, 0.2464], ["Sb", "2d", 0, 0, 0.5], ["O", "4g", 0.2959, 0, 0], ["O", "4h", 0.3023, 0, 0.5], ["O", "8n", 0, 0.1915, 0.2607]], "relaxed_in": "r²SCAN+U (U = 1.7 eV on Mn)", "starting_structure": "a calculated one from the Alexandria database"}, "ground_state": {"method": "r²SCAN+U", "program": "dft", "energy_above_hull_meV_per_atom": 18}, "notes_on_the_results": {"notes": ["By their coarse meshes of k-points, the list's energies can be several meV off.", "Spins are opposed in half of the Mn–Mn pairs at 4.65 Å and in all at 6.39 Å. The spins form alternating (111) layers, 3.8 Å apart.", "This is the lowest state found from six collinear starts. The list's distances and energies, per Mn, are from rougher runs with fewer k-points, on the structure relaxed from parallel spins. With the full k-points, and relaxed only where that promised a gain, this state lies 6.9 meV per Mn below parallel spins. Relaxing this order promised next to no gain, so its structure is the one to which the parallel start relaxed. The list leaves out further states, from −1.1 up.", "The electrons with a U may settle in several states, and this is the lowest that a search found in this cell."]}}